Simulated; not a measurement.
{"formula": "CsYMgCl6", "space_group": "P312", "property": "spin–orbit splittings at the band edges", "method": {"name": "r²SCAN with spin–orbit coupling", "program": "dft", "known_error": "In our tests on 11 semiconductors with no atom heavier than tellurium, r²SCAN's split-off energies were typically 5% under the measured ones (in Carrier and Wei, arXiv:cond-mat/0403409), while its gaps are usually too narrow, and its spin splittings have had only one test against measurement (Sakano et al., arXiv:1205.3005)."}, "notes": ["The bands, and so the gap, were made self-consistent with spin–orbit coupling, with no atom moved.", "Coordinates of k are in the reciprocal axes of the conventional cell.", "The remaining notes are on the crystal's structure and ground state.", "The gap of a halide in r²SCAN+rVV10 is typically 25 to 35% too narrow, by our tests."], "structure": {"cell": {"a": 6.69, "c": 7.658}, "sites": [["Cs", "1a", 0, 0, 0], ["Y", "1d", "1/3", "2/3", 0.5], ["Mg", "1f", "2/3", "1/3", 0.5], ["Cl", "6l", 0.3797, 0.0145, 0.3079]], "relaxed_in": "r²SCAN+rVV10", "starting_structure": "a calculated one from the Alexandria database"}, "values": {"r²SCAN_gap_without_the_coupling_eV": 5.83, "r²SCAN_gap_with_the_coupling_eV": 5.81, "valence_top_at": "Γ", "conduction_bottom_at": "near k = (0.33, 0.33, 0.33)", "valence_spin_splitting_meV": 0, "valence_spin_splitting_coefficient_α_eV_Å": "under 0.05", "conduction_spin_splitting_meV": 29}, "ground_state": {"method": "r²SCAN+rVV10", "program": "dft", "energy_above_hull_meV_per_atom": 40, "magnetic_order": "none"}, "notes_on_the_results": {"notes": ["Without the coupling, neither edge is a threefold level that lies clear of the other bands, so no split-off energy is given.", "Spins at the valence edge: the band's two branches lie within 1 meV of each other. Near Γ they have no splitting that is linear in k, or one with a coefficient under 0.05 eV Å. The fit gives about 0.020, which is too small to be resolved here.", "Spins at the conduction edge: the band's two branches lie 29 meV apart, with their spins along [0 0 1]. The edge is a valley away from the k-points at which time reversal makes them meet, so it has no linear coefficient."]}, "run_times": {"this_property": ["r²SCAN single point, 2 runs (9 atoms): 9 s (48 k-points) and 9 s (150 k-points) on 4 vCPUs.", "r²SCAN single point with band energies, 2 runs (9 atoms, 48 k-points): 8 s (bands at 20 k-points) and 12 s (bands at 35 k-points) on 4 vCPUs (AMD EPYC).", "r²SCAN+SOC single point with band energies (9 atoms, 48 k-points, with a search for the band edges over many further k-points): 31 s on 16 vCPUs (Intel Xeon).", "Together these used 11 vCPU-minutes."]}}